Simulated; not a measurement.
{"formula": "Y6MgCo2", "space_group": "Immm", "property": "Bader charges", "method": {"name": "r²SCAN, with Bader's analysis of the density", "program": "our DFT code", "known_error": "In our tests on over 100 crystals, our DFT code's and VASP's mean charges of an element differed by 0.01 e in the median, and by about 0.3 e at most, in perchlorates, where our DFT code's match a calculation with all the electrons."}, "notes": ["Sites are numbered by element in the order of the structure's list, and are given only where an element's atoms differ by 0.05 e or more.", "A Bader charge is not an oxidation state: in a salt it's usually smaller, and in an alloy it also counts how the atoms share the space.", "Our own script averages the atoms' charges, and gives any maximum of the density on a bond between two like atoms of a non-metal or metalloid to those atoms.", "Electrons between the atoms, as in an electride, count as an atom's unless the density has a maximum there.", "The remaining notes are on the crystal's structure and ground state.", "r²SCAN puts the magnetic metals Cr, Fe and Co too low in energy beside many of their compounds, so one that has been made can seem unstable, most of all where that element is among its competing phases.", "r²SCAN can give a metal moments that are too large, or that the real one lacks, and can choose the wrong order."], "structure": {"cell": {"a": 9.33, "b": 9.863, "c": 10.178}, "sites": [["Y", "8l", 0, 0.2011, 0.2365], ["Y", "8m", 0.3153, 0, 0.3243], ["Y", "8n", 0.2864, 0.182, 0], ["Mg", "2a", 0, 0, 0], ["Mg", "2c", 0.5, 0.5, 0], ["Co", "4g", 0, 0.3317, 0], ["Co", "4j", 0.5, 0, 0.1081]], "relaxed_in": "r²SCAN", "starting_structure": "a calculated one from the Alexandria database"}, "values": {"mean_charges_e": {"Y": 0.97, "Mg": -1.18, "Co": -2.33}, "charges_of_unlike_sites_e": {"Y1": 0.68, "Y2": 1.12, "Y3": 1.12, "Mg1": -0.8, "Mg2": -1.56, "Co1": -2.55, "Co2": -2.1}, "mean_basin_volumes_Å3": {"Y": 23.2, "Mg": 33.8, "Co": 30.7}}, "ground_state": {"method": "r²SCAN", "program": "our DFT code", "energy_above_hull_meV_per_atom": 29, "magnetic_order": "antiferromagnetic"}, "run_times": {"this_property": ["Our DFT code, r²SCAN single point with Bader charges (36 atoms, 96 k-points, spin-polarised): 6.2 min on 16 vCPUs (AMD EPYC)."]}}